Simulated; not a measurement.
{"formula": "Na2GaF5", "space_group": "Cmcm", "property": "refractive index and optical absorption", "method": {"name": "r²SCAN by independent particles, moved to HSE06's gap, without excitons, local fields, phonons or spin–orbit coupling", "program": "dft", "known_error": "In our tests on 54 crystals with direct gaps over 1.2 eV, it missed the refractive index measured below the gap by 3% on average, while Abbe numbers were about a quarter too high, and absorption near the edge was often only half the measured."}, "notes": ["The onsets rest on HSE06's gap, which is too narrow in such halides, and leave out excitons, which lower a real edge and so take back part of that error. In our tests on five, that gap lay from 1.5 eV under the measured edge of absorption to 0.3 above it.", "The remaining notes are on the crystal's structure and ground state.", "The gap of a halide in r²SCAN is typically 25 to 35% too narrow, by our tests."], "values": {"refractive_index_at_long_wavelengths": 1.33, "electronic_permittivity": 1.78, "refractive_index_at_589_nm": 1.34, "birefringence_at_long_wavelengths": 0.007, "birefringence_at_589_nm": 0.007, "abbe_number": 97, "onset_of_direct_absorption_at_1_per_μm_eV": 8.55, "onset_above_band_gap_eV": 0.47, "onset_of_direct_absorption_at_10_per_μm_eV": 8.93, "direct_absorption_at_589_nm_per_μm": 0, "efficiency_of_an_ideal_solar_cell_0.5_μm_thick_by_direct_absorption_percent": 0.0}, "structure": {"cell": {"a": 3.901, "b": 11.242, "c": 10.443}, "sites": [["Na", "8f", 0, 0.1394, 0.0664], ["Ga", "4c", 0, 0.8364, 0.25], ["F", "4c", 0, 0.3167, 0.25], ["F", "8f", 0, 0.0485, 0.6242], ["F", "8f", 0, 0.2787, 0.617]], "relaxed_in": "r²SCAN", "starting_structure": "a calculated one from the Alexandria database"}, "ground_state": {"method": "r²SCAN", "program": "dft", "energy_above_hull_meV_per_atom": 32, "magnetic_order": "none"}, "notes_on_the_results": {"notes": ["Every transition is moved up by 1.44 eV, which makes the least direct gap 8.08 eV, as in HSE06. That is also its band gap.", "The transition across r²SCAN's least direct gap, at Γ, is weak: its Kane energy 2|p|²/m is 0.11 eV, as a mean over polarisations (0.00 along a, 0.00 along b and 0.33 along c). The first transition at that point whose mean Kane energy is 1 eV or more lies 0.49 eV higher.", "Direct absorption that is under 1 per μm, but can still matter in a thick piece, begins at the least direct gap of 8.08 eV.", "Some polarisation reaches 1 per μm at 8.37 eV, and at 8.58 eV all of them do, a spread of 0.20 eV. By axis, it is first reached at 8.58 eV along a, 8.55 eV along b and 8.37 eV along c.", "Up to 15 eV, the mean ε₂, smoothed by 0.1 eV, has peaks of 0.84 at 10.3 eV and 0.84 at 12.1 eV."]}, "run_times": {"this_property": ["HSE06 single point with band energies (16 atoms, 24 k-points, bands at 4 k-points): 19 s on 16 vCPUs (Intel Xeon).", "r²SCAN single point with independent-particle optics (16 atoms, 80 k-points, 40-point k-mesh for the optics, 122 bands, k·p interpolation between the k-points): 36 s on 4 vCPUs (AMD EPYC).", "r²SCAN single point with independent-particle optics (16 atoms, 80 k-points, 1 k-point for the optics, 37 empty bands): 9 s on 4 vCPUs (AMD EPYC).", "Together these used 8.1 vCPU-minutes."]}}